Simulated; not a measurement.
{"material": "amorphous SiO₂/largely crystalline HfO₂ with an oxide layer of 75% Mo and 25% Tc", "family": "dipole layers between amorphous silica and largely crystalline hafnia", "design": {"dopant": "Tc", "codopant": "Mo", "share": 75}, "added_cations_1e14_per_cm2": {"Mo": 5.44, "Tc": 1.81}, "method": "Learned potentials made this structure. NEP89 quenched the two films, and PET-MAD relaxed them, and then, with every mass set to 25 u, melted the middle of the stack at 5000 K, held it at 3200 K for 4.5 ps, cooled it to 1400 K in 9 ps and then to 100 K, and relaxed it. r²SCAN at 500 eV (PAW, Γ point, dipole correction) then relaxed it for up to 12 steps, towards 0.12 eV/Å. Atoms tagged 0 stayed where the potentials put them, and those tagged 2 moved as one body. The undoped stacks' and crystalline oxides' values were calculated beforehand in the DFT code, with the same PAW files. A threshold shift is the vacuum step of a blank, which is the same stack with a layer of HfO₂, less this stack's. In trials with Tc alone, no chain of bonds joined the silica to the hafnia in 8 of 11 cells. The shift of such a cell is that of two separate faces with the oxide between them, and not of a bonded gate stack.", "check_against_measurements": "This method missed its check: for six elements, differences between mean shifts were 0.32 V off, where 0.25 was allowed and predicting no change gives 0.44. That supports a large change's direction, and not its size. The other quantities are unchecked. No measured shift was compared for Mo. No measured shift was compared for Tc.", "limits": "There is no silicon channel, gate metal or fixed charge, and the layer was put at the interface by hand. The potentials have no explicit long-range electrostatics. PET-MAD's energies favour large dipoles more than r²SCAN's do, so it probably exaggerates differences between layers. The slab's free faces can set its gap. The melt's height is fixed by an assumed volume for each oxide, which the added thickness mostly repeats.", "note": "This is one small glass. Its step scatters from glass to glass by 0.6 to 1.2 V, depending on the layer, so only the mean of many is a prediction. A state's shares are as the DFT code divides it among the atoms, and another division would give other shares.", "zero_of_the_shifts": "The blank only adds HfO₂ to HfO₂, which should shift nothing, yet its vacuum step lies 0.26 ± 0.05 V from that of the stack with no layer, for an unknown cause. So the zero of these shifts is unsure by about that much, and those from the blank were mostly more negative than the measured ones.", "r2SCAN": {"vacuum_step_hafnia_less_silica_eV": -0.712, "slab_gap_eV": 2.225, "highest_filled_state_shares": {"Si": 0.0, "O": 0.95, "Hf": 0.05, "Mo": 0.0, "Tc": 0.0}, "lowest_empty_state_shares": {"Si": 0.01, "O": 0.51, "Hf": 0.0, "Mo": 0.0, "Tc": 0.48}, "threshold_shift_V": -0.904, "largest_force_left_eV_per_angstrom": 0.227, "dopants": {"Mo": {"effective_coordination_number": 4.12, "oxygen_bond_angstrom": 1.792, "share_of_its_oxygens_on_Si": 0.04, "share_of_its_oxygens_on_Hf": 0.64}, "Tc": {"effective_coordination_number": 3.92, "oxygen_bond_angstrom": 1.727, "share_of_its_oxygens_on_Si": 0.11, "share_of_its_oxygens_on_Hf": 0.33}}, "Si_O_Si_bridges": 47, "oxygens_on_one_Si": 2, "O_O_bonds": 0}, "structure_from_the_learned_potentials": {"cell_angstrom": [10.5, 10.5, 31.0], "elements": "Si O Si O O O O O O Si O O O O Si Si O Si O Si O O O O Si O Si Si O O Si O O Si Si Si O O O Si O Si O O O Si Si Si Si O O O O O O O O O O O Si Si O O Si O O Si O O O O Hf O O O O O O O O O O O Hf Hf Hf O Hf O O O O O Hf Hf O O Hf O Hf O O O Hf O O O O Hf Hf O O Hf O O O O Hf Hf O O Hf Hf O O Hf O O Hf O O O Hf Hf O O O Hf O Hf O Hf O Mo Mo Mo O O Mo O O O O O O O O O O O O O Mo O Mo O O O O O Tc O O O O Tc", "tags": "111010101100101011100001100001100000100110101101111001101110001000011100111121222112111212221112212122221211222122212111211211122111122112212222111111111111111111111111111111111", "positions_angstrom": [[4.966, 9.426, 11.373], [10.045, 1.226, 10.081], [2.378, 8.694, 11.374], [9.895, 1.526, 6.062], [9.006, 2.643, 12.112], [2.95, 8.216, 5.34], [3.813, 8.56, 12.148], [3.954, 6.67, 8.765], [7.895, 5.203, 12.29], [7.86, 3.65, 12.738], [7.539, 0.433, 5.294], [5.524, 9.154, 5.265], [1.379, 7.461, 11.638], [8.316, 4.594, 7.706], [7.826, 9.296, 11.368], [4.426, 3.384, 8.588], [6.374, 3.095, 12.303], [7.201, 4.705, 8.85], [2.009, 1.98, 10.417], [0.412, 2.685, 6.605], [1.203, 8.597, 7.252], [1.874, 0.763, 8.23], [1.94, 2.366, 6.189], [7.39, 6.08, 9.722], [8.286, 6.227, 11.101], [10.326, 4.081, 6.04], [7.068, 9.426, 5.736], [8.041, 10.284, 8.335], [0.317, 2.795, 8.234], [5.272, 8.669, 9.964], [2.779, 0.973, 11.433], [9.375, 7.399, 7.286], [2.1, 6.208, 6.835], [9.219, 7.242, 5.668], [4.06, 9.236, 5.995], [2.875, 1.327, 7.04], [3.059, 1.804, 12.803], [3.12, 4.274, 8.26], [8.546, 5.795, 5.343], [8.861, 1.303, 11.208], [6.382, 9.542, 12.097], [1.636, 7.568, 6.062], [8.065, 3.522, 14.322], [5.764, 4.244, 8.235], [7.447, 3.61, 9.991], [6.364, 2.659, 10.735], [8.265, 1.59, 6.171], [4.069, 8.26, 8.981], [0.562, 6.802, 10.384], [4.873, 2.832, 10.09], [7.809, 9.599, 9.77], [0.289, 7.352, 5.135], [3.415, 0.221, 5.996], [8.202, 7.752, 11.618], [2.712, 8.724, 9.762], [9.588, 9.929, 7.999], [3.197, 3.1, 19.647], [7.279, 1.316, 10.659], [9.973, 4.277, 16.626], [7.849, 1.303, 7.75], [10.303, 8.498, 8.049], [2.657, 5.803, 8.309], [1.509, 5.925, 9.426], [7.112, 9.356, 7.368], [8.732, 4.411, 6.162], [4.313, 8.902, 7.546], [8.168, 8.371, 5.134], [0.891, 1.655, 9.247], [1.811, 10.188, 11.718], [10.461, 8.07, 9.582], [4.19, 2.051, 7.686], [7.878, 3.098, 5.669], [2.602, 8.29, 18.015], [7.123, 3.556, 16.982], [0.948, 3.325, 21.489], [4.144, 8.525, 22.014], [0.727, 4.314, 25.865], [4.214, 6.041, 22.16], [4.229, 4.314, 25.865], [0.728, 9.563, 25.866], [9.48, 1.905, 23.856], [7.648, 3.23, 21.963], [0.718, 0.863, 22.206], [7.728, 9.562, 25.865], [7.703, 10.001, 20.503], [4.261, 4.8, 20.364], [5.954, 7.459, 21.768], [4.23, 9.563, 25.865], [4.21, 9.934, 20.575], [5.979, 9.88, 24.046], [5.977, 1.907, 23.856], [9.48, 9.88, 24.045], [7.868, 5.968, 22.028], [4.677, 4.689, 18.24], [2.435, 7.286, 21.77], [2.478, 8.412, 25.436], [4.225, 7.123, 25.803], [6.06, 3.533, 20.16], [9.48, 3.163, 25.438], [4.235, 3.341, 21.909], [4.229, 5.748, 24.335], [7.731, 4.313, 25.866], [7.731, 7.121, 25.806], [4.23, 1.873, 25.812], [9.516, 7.483, 21.753], [2.478, 4.632, 24.047], [0.839, 5.959, 14.944], [0.88, 9.786, 18.436], [9.48, 4.627, 24.043], [5.979, 3.162, 25.439], [9.48, 8.412, 25.437], [7.723, 8.518, 22.036], [0.729, 7.121, 25.81], [4.23, 0.501, 24.34], [2.473, 7.158, 23.852], [4.225, 0.761, 22.221], [0.73, 1.872, 25.811], [5.979, 8.81, 20.28], [3.595, 3.049, 17.7], [0.647, 10.04, 20.554], [2.481, 1.91, 23.857], [2.201, 9.644, 16.208], [9.512, 2.221, 21.754], [2.479, 3.164, 25.44], [4.203, 9.699, 18.402], [5.129, 1.75, 17.636], [2.587, 2.126, 21.636], [5.98, 4.63, 24.047], [5.98, 7.156, 23.854], [5.93, 2.11, 21.74], [0.86, 4.401, 18.72], [2.401, 8.577, 20.094], [9.384, 4.02, 20.701], [7.73, 0.498, 24.338], [0.728, 5.75, 24.336], [7.703, 0.746, 22.165], [1.107, 6.938, 17.488], [7.729, 1.871, 25.808], [0.73, 0.5, 24.339], [9.498, 0.924, 20.257], [7.731, 5.747, 24.336], [9.482, 7.155, 23.854], [5.979, 8.413, 25.435], [2.48, 9.884, 24.048], [8.218, 4.352, 15.975], [0.961, 5.419, 16.53], [5.718, 0.045, 17.654], [9.422, 8.903, 20.255], [5.825, 0.778, 20.248], [1.095, 0.313, 16.929], [3.764, 6.819, 18.787], [3.853, 2.633, 15.429], [5.148, 5.348, 15.868], [9.848, 5.867, 10.833], [3.791, 7.545, 16.446], [6.288, 7.13, 17.597], [2.347, 5.602, 20.513], [5.783, 10.044, 16.058], [0.758, 8.594, 22.012], [1.212, 2.947, 14.595], [10.182, 0.568, 16.035], [8.015, 5.051, 18.97], [3.138, 4.561, 13.531], [7.476, 4.689, 20.526], [2.472, 0.616, 20.322], [0.569, 4.917, 20.322], [8.886, 10.369, 11.992], [7.856, 5.989, 15.801], [7.326, 10.252, 18.357], [4.256, 0.381, 11.06], [2.509, 4.549, 16.607], [2.818, 3.029, 14.112], [0.66, 6.044, 22.258], [6.006, 5.984, 20.381], [10.082, 6.378, 20.05], [1.949, 1.845, 17.33], [4.869, 6.348, 17.21]]}, "structure_after_r2SCAN": {"cell_angstrom": [10.5, 10.5, 31.0], "elements": "Si O Si O O O O O O Si O O O O Si Si O Si O Si O O O O Si O Si Si O O Si O O Si Si Si O O O Si O Si O O O Si Si Si Si O O O O O O O O O O O Si Si O O Si O O Si O O O O Hf O O O O O O O O O O O Hf Hf Hf O Hf O O O O O Hf Hf O O Hf O Hf O O O Hf O O O O Hf Hf O O Hf O O O O Hf Hf O O Hf Hf O O Hf O O Hf O O O Hf Hf O O O Hf O Hf O Hf O Mo Mo Mo O O Mo O O O O O O O O O O O O O Mo O Mo O O O O O Tc O O O O Tc", "tags": "111010101100101011100001100001100000100110101101111001101110001000011100111121222112111212221112212122221211222122212111211211122111122112212222111111111111111111111111111111111", "positions_angstrom": [[4.925, 9.478, 11.423], [10.031, 1.266, 10.114], [2.35, 8.691, 11.379], [9.895, 1.526, 6.062], [8.953, 2.635, 12.199], [2.95, 8.216, 5.34], [3.785, 8.554, 12.146], [3.954, 6.67, 8.765], [7.89, 5.208, 12.291], [7.812, 3.67, 12.791], [7.539, 0.433, 5.294], [5.524, 9.154, 5.265], [1.364, 7.444, 11.633], [8.316, 4.594, 7.706], [7.804, 9.305, 11.372], [4.426, 3.384, 8.588], [6.339, 3.13, 12.302], [7.201, 4.698, 8.852], [1.994, 1.968, 10.451], [0.412, 2.685, 6.605], [1.203, 8.597, 7.252], [1.874, 0.763, 8.23], [1.94, 2.366, 6.189], [7.372, 6.076, 9.722], [8.271, 6.227, 11.098], [10.326, 4.081, 6.04], [7.068, 9.426, 5.736], [8.041, 10.284, 8.335], [0.317, 2.795, 8.234], [5.214, 8.786, 9.971], [2.683, 0.999, 11.567], [9.375, 7.399, 7.286], [2.1, 6.208, 6.835], [9.219, 7.242, 5.668], [4.06, 9.236, 5.995], [2.875, 1.327, 7.04], [2.74, 1.844, 12.969], [3.12, 4.274, 8.26], [8.546, 5.795, 5.343], [8.841, 1.318, 11.246], [6.364, 9.548, 12.108], [1.636, 7.568, 6.062], [7.914, 3.634, 14.396], [5.764, 4.244, 8.235], [7.45, 3.601, 9.986], [6.353, 2.675, 10.745], [8.265, 1.59, 6.171], [4.048, 8.275, 8.988], [0.552, 6.796, 10.376], [4.868, 2.834, 10.086], [7.79, 9.623, 9.775], [0.289, 7.352, 5.135], [3.415, 0.221, 5.996], [8.176, 7.756, 11.602], [2.682, 8.724, 9.764], [9.588, 9.929, 7.999], [2.278, 3.545, 20.055], [7.261, 1.327, 10.693], [9.006, 4.952, 16.977], [7.849, 1.303, 7.75], [10.303, 8.498, 8.049], [2.657, 5.803, 8.309], [1.5, 5.921, 9.417], [7.112, 9.356, 7.368], [8.732, 4.411, 6.162], [4.313, 8.902, 7.546], [8.168, 8.371, 5.134], [0.889, 1.66, 9.263], [1.754, 10.166, 11.744], [10.455, 8.071, 9.579], [4.19, 2.051, 7.686], [7.878, 3.098, 5.669], [1.826, 8.64, 18.512], [6.288, 3.863, 16.795], [0.024, 3.756, 21.938], [3.234, 8.953, 22.532], [-0.2, 4.758, 26.355], [3.307, 6.466, 22.601], [3.302, 4.758, 26.355], [-0.199, 10.007, 26.356], [8.553, 2.349, 24.346], [6.691, 3.658, 22.446], [-0.216, 1.302, 22.693], [6.801, 10.006, 26.355], [6.781, 10.433, 21.012], [3.356, 5.256, 20.77], [5.055, 7.861, 22.25], [3.303, 10.007, 26.355], [3.294, 10.347, 21.094], [5.052, 10.324, 24.536], [5.05, 2.351, 24.346], [8.553, 10.324, 24.535], [6.934, 6.414, 22.516], [3.891, 5.024, 18.641], [1.529, 7.71, 22.255], [1.551, 8.856, 25.926], [3.298, 7.566, 26.293], [5.083, 3.948, 20.678], [8.552, 3.607, 25.928], [3.255, 3.778, 22.371], [3.302, 6.192, 24.825], [6.804, 4.757, 26.356], [6.804, 7.565, 26.296], [3.303, 2.317, 26.303], [8.593, 7.921, 22.243], [1.551, 5.076, 24.537], [0.186, 6.428, 15.391], [-0.004, 10.241, 18.915], [8.552, 5.071, 24.533], [5.052, 3.606, 25.929], [8.552, 8.856, 25.927], [6.806, 8.96, 22.534], [-0.198, 7.565, 26.3], [3.303, 0.945, 24.83], [1.546, 7.602, 24.342], [3.298, 1.196, 22.716], [-0.198, 2.316, 26.301], [5.061, 9.222, 20.777], [2.707, 3.426, 18.164], [-0.285, 10.489, 21.024], [1.554, 2.354, 24.348], [1.376, 9.912, 16.702], [8.583, 2.655, 22.252], [1.552, 3.608, 25.93], [3.34, 10.13, 18.904], [4.289, 2.189, 18.066], [1.647, 2.555, 22.141], [5.053, 5.074, 24.538], [5.053, 7.6, 24.344], [4.962, 2.547, 22.228], [-0.158, 4.833, 19.2], [1.566, 8.955, 20.556], [8.452, 4.496, 21.29], [6.803, 0.942, 24.828], [-0.199, 6.194, 24.826], [6.785, 1.192, 22.655], [0.292, 7.359, 17.971], [6.802, 2.315, 26.298], [-0.197, 0.944, 24.829], [8.583, 1.374, 20.748], [6.804, 6.191, 24.826], [8.555, 7.599, 24.344], [5.052, 8.857, 25.926], [1.553, 10.328, 24.538], [7.478, 4.657, 15.91], [0.129, 5.874, 16.974], [4.854, 0.48, 18.175], [8.5, 9.344, 20.745], [4.895, 1.202, 20.736], [0.277, 0.629, 17.347], [2.973, 7.131, 19.236], [3.116, 2.987, 15.628], [4.204, 5.714, 16.213], [9.83, 5.867, 10.815], [3.069, 7.977, 16.967], [5.583, 7.296, 17.942], [1.412, 6.04, 20.959], [4.953, 10.424, 16.599], [-0.14, 9.032, 22.456], [0.695, 3.286, 14.388], [9.416, 0.861, 16.372], [7.037, 5.199, 19.414], [2.843, 4.667, 13.458], [6.558, 5.071, 21.015], [1.559, 1.036, 20.821], [-0.371, 5.367, 20.811], [8.873, 10.368, 11.997], [6.865, 6.137, 15.416], [6.462, 10.694, 18.875], [4.204, 0.459, 11.277], [1.607, 4.893, 17.124], [2.348, 3.218, 14.127], [-0.256, 6.482, 22.734], [5.136, 6.403, 20.826], [9.083, 6.799, 20.539], [1.159, 2.174, 17.632], [4.081, 6.649, 17.607]]}, "run_times": ["melt and quench of 2 cells with the learned potential PET-MAD, 64 runs (177 atoms): 2,484 to 8,202 s each on 4 vCPUs (AMD EPYC, Intel Xeon).", "r²SCAN relaxation, 128 runs (177 atoms): 149 to 1,150 s each on 16 vCPUs (AMD EPYC, Intel Xeon).", "HSE06 single point, 4 runs (177 atoms): 838 to 1,922 s each on 16 vCPUs (AMD EPYC, Intel Xeon)."]}